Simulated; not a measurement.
{"formula": "Sr4V2O4(Se2O5)(SeO3)4", "space_group": "Fdd2", "property": "relaxed structure and ground state", "method": {"name": "PBE", "program": "VASP 6.6.1", "in_general": "The crystal is relaxed with density functional theory in VASP, a plane-wave PAW code, using PBE, a GGA functional, with spin. DFT starts from a learned potential's guess (PET-MAD or PET-OMat) where that lies near the starting structure, and from the starting structure too where the guess goes far. A few collinear magnetic orders are tried wherever a moment survives, and the relaxation keeps the starting symmetry unless such an order lowers it. All this is at 0 K, for perfectly ordered crystals, without zero-point energy, spin–orbit coupling, a Hubbard U or long-range dispersion forces. VASP gives the energies, forces and stresses, and our own optimiser moves the atoms and the cell, with the stress corrected for the finite cutoff."}, "values": {"volume_Å3_per_atom": 16.11, "density_g_per_cm3": 3.94, "formation_energy_eV_per_atom": -1.78, "band_gap_eV": 2.68, "least_direct_gap_eV": 2.68, "magnetic_order": "none"}, "structure": {"cell": {"a": 12.248, "b": 26.13, "c": 13.287}, "sites": [["Sr", "16b", 0.1022, 0.212, 0], ["Sr", "16b", 0.1218, 0.3735, 0.9727], ["V", "16b", 0.1055, 0.1316, 0.2557], ["Se", "16b", 0.0986, 0.0636, 0.953], ["Se", "16b", 0.1056, 0.4476, 0.7223], ["Se", "16b", 0.1276, 0.018, 0.5122], ["O", "8a", 0, 0, 0.4455], ["O", "16b", 0.0146, 0.4224, 0.5288], ["O", "16b", 0.0383, 0.4028, 0.7981], ["O", "16b", 0.0391, 0.2141, 0.5479], ["O", "16b", 0.0446, 0.0532, 0.835], ["O", "16b", 0.0581, 0.1653, 0.1608], ["O", "16b", 0.0816, 0.0441, 0.6212], ["O", "16b", 0.0708, 0.1547, 0.3953], ["O", "16b", 0.0792, 0.2099, 0.8017], ["O", "16b", 0.0853, 0.3293, 0.4635], ["O", "16b", 0.0871, 0.3715, 0.1825]], "relaxed_in": "PBE", "starting_structure": "a measured one from the Crystallography Open Database", "before_relaxation": {"space_group": "Fdd2", "cell": {"a": 12.158, "b": 25.161, "c": 12.859}, "sites": [["Sr", "16b", 0.1094, 0.2143, 0], ["Sr", "16b", 0.1212, 0.3794, 0.9769], ["V", "16b", 0.1055, 0.1305, 0.2555], ["Se", "16b", 0.098, 0.061, 0.9578], ["Se", "16b", 0.1099, 0.4502, 0.7235], ["Se", "16b", 0.1206, 0.0255, 0.5062], ["O", "8a", 0, 0, 0.4412], ["O", "16b", 0.0166, 0.4251, 0.53], ["O", "16b", 0.0352, 0.4066, 0.7971], ["O", "16b", 0.0388, 0.2139, 0.5562], ["O", "16b", 0.0476, 0.0522, 0.8357], ["O", "16b", 0.0553, 0.1654, 0.1604], ["O", "16b", 0.0653, 0.0527, 0.6126], ["O", "16b", 0.0691, 0.1548, 0.3994], ["O", "16b", 0.0763, 0.2198, 0.8026], ["O", "16b", 0.0809, 0.3288, 0.4579], ["O", "16b", 0.0894, 0.3703, 0.1901]]}}, "measured": ["Measured at an unlisted temperature: a = 12.158 Å, b = 25.161 Å and c = 12.859 Å (Yeon et al., Inorganic Chemistry, 2011; COD 4327890). The relaxed volume is 8.1% larger. In the measured cell, the relaxed fractional coordinates put the farthest atom 0.32 Å from its measured place."], "notes_on_the_results": {"notes": ["Relaxed Sr₄V₂O₄(Se₂O₅)(SeO₃)₄: space group Fdd2, 66 atoms in the primitive cell, 16.11 Å³ per atom, 3.94 g/cm³", "Neighbours: Sr1 has 8 O at 2.52 to 2.93 Å [1 more O at 3.29 Å]. Sr2 has 8 O (7 at 2.54 to 2.82 and 1 at 3.18 Å) [1 more O at 3.49 Å]. V has 5 O (2 at 1.64 to 1.65 and 3 at 1.94 to 2.06 Å, the nearest two 110° apart). Se1, Se2 and Se3 have 3 O at 1.69 to 1.86 Å [SeO₃ trigonal pyramid]. O1 has 2 Se at 1.86 Å (123° apart). O2 has 1 Se at 1.75 Å and 1 V at 1.94 Å (Se–O–V 132°). O3 and O8 have 1 Se at 1.75 to 1.76 Å, 1 V at 2.00 to 2.06 Å (Se–O–V 123 to 128°) and 1 Sr at 2.65 to 2.68 Å. O4 and O7 have 1 Se at 1.69 to 1.70 Å and 2 Sr (1 at 2.54 to 2.67 and 1 at 2.86 to 3.18 Å). O5 and O11 have 1 Se at 1.72 to 1.73 Å and 3 Sr at 2.58 to 2.93 Å. O6 and O10 have 1 V at 1.64 to 1.65 Å and 1 Sr at 2.52 to 2.58 Å. O9 has 1 Se at 1.69 Å and 2 Sr at 2.56 and 2.65 Å. The shortest Sr–Se distance is 3.46 Å and Sr–V 3.89 Å.", "DFT ends in this structure both from the starting structure and from a learned potential's guess.", "Formation energy: −1.780 eV per atom, from fcc Sr (space group Fm-3m), bcc V (space group Im-3m), trigonal Se (space group P3_121) and O₂ molecules.", "Magnetism: no moments survive from a start with parallel spins.", "Band gap (PBE): 2.68 eV, direct, at Γ."]}, "run_times": {"this_calculation": ["The learned potential PET-OMat, first guess at the structure, which DFT may not use (66 atoms): 19 s on 4 vCPUs (AMD EPYC).", "VASP, PBE single point, 3 runs (66 atoms): from 12 min (9 k-points, spin-polarised, light settings) to 27 min (32 k-points) on 32 vCPUs, summing to 52 min.", "The learned potential PET-OMat, finite-difference Hessian to precondition DFT's relaxation, 2 runs (66 atoms): 38 to 40 s each on 4 vCPUs (AMD EPYC).", "VASP, PBE relaxation, 2 runs (66 atoms, 9 k-points): 26 min (6 steps) and 75 min (11 steps) on 32 vCPUs.", "VASP, PBE single point with band energies (66 atoms, 9 k-points, bands at 53 k-points): 62 min on 32 vCPUs (AMD EPYC).", "Together these used 114 vCPU-hours."]}}